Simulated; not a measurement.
{"step": "W(CH3C(CH2)(CH3)N)* → W* + CH3C(CH2)(CH3)N*", "face": "W(110)", "about": "Part of a network of reactions for the thermal atomic layer deposition of W on itself. The slab was cut from the crystal at rev-vdW-DF2's lattice (a = 3.172 Å), and is 6.7 Å thick, with its lowest 50% of atoms held. In rev-vdW-DF2's tests of this slab with Cl, CO and an adatom, a finer k-mesh than the energies' moved an energy of adsorption by up to 0.04 eV (2.1%), a wider cell (where the site was the same) by 0.010 eV (0.5%), and more held layers by 0.02 eV (0.8%), where the percentages are of those energies' mean size.", "method": "Plane-wave PAW DFT in our DFT code. rev-vdW-DF2 made the structures and vibrations, from starts that learned potentials proposed, and r²SCAN+rVV10, optB88-vdW and RPBE are single points on those structures. optB88-vdW is close kin to rev-vdW-DF2, so their agreement shows little, and RPBE has no dispersion, so it binds large fragments too weakly. A star marks what is adsorbed. Each fragment is alone in its cell on a clean face, where a film that grows is crowded and rough. Energies are electronic, with no zero-point energy unless they say so. The slab is W64, with its lowest 32 atoms held, in a cell of 1.14 nm² by 25 Å, with a dipole correction. Its k-mesh is 3×3 for structures and 3×3 for energies, which are extrapolated from a Gaussian smearing of 0.2 eV. Each energy had a search for lower electronic states. rev-vdW-DF2's also tested for a magnet, and the other methods have spin only where it found one. Wavenumbers are with the slab held still, so by the reduced mass the stretch of a bond to one of its atoms is too low, by up to about half where that atom is much the lighter. Reactants and products are each at their lowest found, and apart, from runs that aren't among those timed here. Atoms count as bonded within 1.22 times the sum of their covalent radii plus 0.1 Å, and hollows of different stacking aren't told apart.", "search": "The learned potential PET-MAD began 18 scans and 40 guesses with the bonds half made, and refined the lowest, which it also tried at 24 other places. Another learned potential climbed from 32 copies of the lowest tops. DFT tried 4 of the lowest paths, and a lower one may exist. Moves between sites and conformers are taken to be faster than the step. One calculator jumped between all these structures, which is the likely cause of any warning on its trajectory's energy.", "known_errors": ["Against 15 barriers of small molecules on Ru, Rh, Ir and NiAl, derived from measurements (three are those of functionals that match molecular beams, one of them RPBE), the mean absolute error was 0.41 eV (46% of the mean size) in rev-vdW-DF2, 0.50 (55%) in r²SCAN+rVV10, 0.35 (39%) in optB88-vdW and 0.16 (18%) in RPBE. On average rev-vdW-DF2 put the 7 from the gas 0.56 eV (77%) too low, the 5 splittings on the surface 0.29 eV (31%) too low and the 3 recombinations 0.28 eV (22%) too high. In rev-vdW-DF2, 29 differences between them of over 0.2 eV (0.87 on average) were 58% off, and 86% had the right sign. So rev-vdW-DF2 missed our pass mark (0.2 eV and 25%, with differences under 50% off and 85% right in sign). RPBE met it. Trends between faces are barely tested. No measured case had a halogen, a precursor or a large ligand, or was on Mo or a silicide.", "In all 26 whole reactions that were checked against tabulated enthalpies (of metal halides, carbonyls and RuO₄), all four methods put the way from the gaseous precursor to the film too far uphill, by a mean 1.6 to 1.9 eV a molecule (47% to 57% of the mean size). Their spread doesn't show this error, and how it's shared among the steps is unknown.", "A random 162 steps were searched again on PET-MAD alone, about three times as hard and from another seed. In rev-vdW-DF2 its top was over 0.1 eV lower (about 14% of a typical barrier) in 24, and that much higher in 11. Only 10 of the lower ones were converged saddles that lead to the products, and those were at most 0.5 eV lower.", "As a test of the program alone, VASP made r²SCAN+rVV10 single points on the same structures for 1099 steps of smaller fragments without spin. Its barriers differed from our DFT code's by a mean 0.004 eV (0.6% of their mean size), and by at most 0.03."], "outcome": "The top is a saddle that was converged on DFT's forces, with a negative curvature along its mode. DFT relaxations from its two sides gave the structures before and after it. Those could stop at 0.05 eV/Å, so either may be a shelf and no true minimum. The saddle's mode hardly changes the reacting W–C distance, so it's mainly another motion, such as a turn, a slide or an approach to the slab.", "top_above_the_reactants_eV": {"rev-vdW-DF2": 0.15, "r²SCAN+rVV10": 0.14, "optB88-vdW": 0.16, "RPBE": 0.21, "range": "0.07 eV, 42% of their mean size (0.02 eV without RPBE)"}, "reaction_energy_eV": {"rev-vdW-DF2": -0.29, "r²SCAN+rVV10": -0.36, "optB88-vdW": -0.22, "RPBE": -0.25, "range": "0.14 eV, 50% of their mean size (0.14 eV without RPBE)", "signs": "agree"}, "rates": {"about": "By transition-state theory, at kT/h over the highest in free energy of the top and the two sides, with no tunnelling, diffusion or count of equivalent paths. Where two fragments meet, a constant is per site, and is to be multiplied by both coverages. The adsorbate's atoms vibrate harmonically on a rigid slab, with imaginary modes and those under 50 cm⁻¹ raised to that, which understates the entropy of what is loosely bound.", "°C": [200, 300, 400], "forward": {"rev-vdW-DF2_zero_point_change_to_the_top_eV": 0.0, "rev-vdW-DF2_prefactor_over_the_top_at_300_°C_per_s": "3.8e+12", "log10_rate_constant_per_s": {"rev-vdW-DF2": [11.0, 11.3, 11.5], "r²SCAN+rVV10": [11.1, 11.4, 11.6], "optB88-vdW": [10.8, 11.1, 11.4], "RPBE": [10.4, 10.8, 11.0], "range": [0.7, 0.6, 0.6], "range_without_RPBE": [0.3, 0.3, 0.2]}}, "backward": {"rev-vdW-DF2_zero_point_change_to_the_top_eV": -0.01, "rev-vdW-DF2_prefactor_over_the_top_at_300_°C_per_s": "6.6e+12", "log10_rate_constant_per_s": {"rev-vdW-DF2": [8.2, 9.0, 9.6], "r²SCAN+rVV10": [7.6, 8.5, 9.2], "optB88-vdW": [8.8, 9.5, 10.0], "RPBE": [7.9, 8.8, 9.4], "range": [1.2, 1.0, 0.8], "range_without_RPBE": [1.2, 1.0, 0.8]}}}, "in_rev-vdW-DF2": {"apart": {"W(CH3C(CH2)(CH3)N)*": "W to 4 W; N to 3 W", "W*": "W to 4 W", "CH3C(CH2)(CH3)N*": "C to 2 W; H to 1 W; N to 3 W"}, "along_the_path": {"before": {"eV_against_the_top_on_the_structures_mesh": -0.08, "parting_W1–C2_Å": 2.38, "bonded": "W to 4 W; C to 1 W; N to 4 W"}, "top": {"eV_against_the_top_on_the_structures_mesh": 0.0, "parting_W1–C2_Å": 2.58, "bonded": "W to 4 W; C to 1 W; N to 3 W"}, "after": {"eV_against_the_top_on_the_structures_mesh": -0.08, "parting_W1–C2_Å": 3.1, "bonded": "W to 4 W; C to 1 W; N to 3 W"}}, "at_the_top": {"bonds_to_the_slab_Å": {"W1–W(s)": [2.46, 2.46, 2.56, 3.0], "C2–W(s)": [2.29], "N14–W(s)": [2.08, 2.08, 2.26]}, "own_bonds_Å": {"W1–C2": 2.58, "C2–C5": 1.57, "C5–C6": 1.53, "C5–C10": 1.53, "C5–N14": 1.51}, "bader_charge_e": -1.37, "bader_charges_e": {"W1": -0.01, "C2": -0.39, "C5": 0.33, "C6": 0.01, "C10": 0.01, "N14": -1.27}, "work_function_eV": {"clean": 5.02, "with_it": 4.14}, "d_band_centre_of_the_bonded_atoms_when_clean_eV": 0.0, "largest_move_of_a_slab_atom_Å": 0.32, "wavenumbers_cm-1": "73i 52 69 99 113 188 195 233 251 283 320 358 406 493 524 552 618 753 827 907 924 980 1043 1043 1124 1151 1227 1342 1360 1375 1413 1422 1436 1437 2837 2879 2904 2909 2977 2978 3003 3009", "structure_Å": "W1 0.00 0.00 1.87; C2 -2.03 1.43 2.57; H3 -2.25 0.49 3.11; H4 -1.22 1.95 3.11; C5 -3.31 2.35 2.66; C6 -3.00 3.66 3.38; H7 -2.72 3.46 4.42; H8 -2.16 4.18 2.89; H9 -3.87 4.33 3.37; C10 -4.45 1.62 3.38; H11 -4.68 0.66 2.89; H12 -4.17 1.42 4.43; H13 -5.37 2.23 3.38; N14 -3.75 2.65 1.24; W(s) -0.78 -1.42 0.02; W(s) -1.66 1.17 0.32; W(s) 1.97 -1.40 0.09; W(s) 1.08 1.21 0.01; W(s) -2.55 3.83 0.01; W(s) -5.32 3.76 0.07; W(s) -4.46 1.13 0.01"}}, "run_times": ["a search for a fragment's poses with the learned potential PET-MAD (78 atoms): 389 s on 16 vCPUs (Intel Xeon).", "a search for a step's saddles with the learned potential PET-MAD (78 atoms): 588 s on 16 vCPUs (AMD EPYC).", "rev-vdW-DF2 search for a saddle and its ends in our DFT code, with the learned potential PET-MAD choosing the steps, 2 runs (78 atoms): 601 to 1,705 s each on 16 vCPUs (AMD EPYC, Intel Xeon).", "rev-vdW-DF2 relaxation of a slab in our DFT code (64 atoms): 78 s on 16 vCPUs (Intel Xeon).", "rev-vdW-DF2 single point on a slab in our DFT code, with a search for lower electronic states, 3 runs (64 to 78 atoms): 122 to 338 s each on 16 vCPUs (AMD EPYC, Intel Xeon).", "r²SCAN+rVV10 single point on a slab in our DFT code, with a search for lower electronic states, 2 runs (64 to 78 atoms): 151 to 156 s each on 16 vCPUs (AMD EPYC).", "optB88-vdW single point on a slab in our DFT code, with a search for lower electronic states, 2 runs (64 to 78 atoms): 45 to 94 s each on 16 vCPUs (AMD EPYC).", "RPBE single point on a slab in our DFT code, with a search for lower electronic states, 2 runs (64 to 78 atoms): 29 to 74 s each on 16 vCPUs (AMD EPYC, Intel Xeon).", "searches for saddles and their ends with a learned potential, and not DFT (78 atoms): 11 s on one shared H100.", "rev-vdW-DF2 force constants of an adsorbate by finite differences in our DFT code, 3 runs (78 atoms): 837 to 1,337 s each on 16 vCPUs (AMD EPYC, Intel Xeon)."]}